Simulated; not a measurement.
{"formula": "La2PtZn4Ga3", "space_group": "P-4m2", "property": "Bader charges", "method": {"name": "r²SCAN, with Bader's analysis of the density", "program": "our DFT code", "known_error": "In our tests on over 100 crystals, our DFT code's and VASP's mean charges of an element differed by 0.01 e in the median, and by about 0.3 e at most, in perchlorates, where our DFT code's match a calculation with all the electrons."}, "notes": ["Sites are numbered by element in the order of the structure's list, and are given only where an element's atoms differ by 0.05 e or more.", "A Bader charge is not an oxidation state: in a salt it's usually smaller, and in an alloy it also counts how the atoms share the space.", "Our own script averages the atoms' charges, and gives any maximum of the density on a bond between two like atoms of a non-metal or metalloid to those atoms.", "Electrons between the atoms, as in an electride, count as an atom's unless the density has a maximum there.", "The values leave out spin–orbit coupling."], "values": {"mean_charges_e": {"La": 1.53, "Pt": -1.2, "Zn": -0.14, "Ga": -0.43}, "charges_of_unlike_sites_e": {"Zn1": -0.2, "Zn2": -0.2, "Zn3": -0.08, "Ga1": -0.15, "Ga2": -0.57}, "mean_basin_volumes_Å3": {"La": 22.6, "Pt": 24.3, "Zn": 16.5, "Ga": 19.7}}, "structure": {"cell": {"a": 4.345, "c": 10.304}, "sites": [["La", "2g", 0, 0.5, 0.2464], ["Pt", "1a", 0, 0, 0], ["Zn", "1c", 0.5, 0.5, 0.5], ["Zn", "1d", 0, 0, 0.5], ["Zn", "2g", 0, 0.5, 0.872], ["Ga", "1b", 0.5, 0.5, 0], ["Ga", "2g", 0, 0.5, 0.6323]], "relaxed_in": "r²SCAN", "starting_structure": "a calculated one from the Alexandria database"}, "ground_state": {"method": "r²SCAN", "program": "our DFT code", "energy_above_hull_meV_per_atom": 58, "magnetic_order": "none"}, "run_times": {"this_property": ["Our DFT code, r²SCAN single point with Bader charges (10 atoms, 432 k-points): 55 s on 4 vCPUs (AMD EPYC)."]}}